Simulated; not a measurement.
{"formula": "Na2RuNbO6", "space_group": "P2_1/c", "property": "band gap", "method": {"name": "HSE06, without phonons or spin–orbit coupling", "program": "dft", "known_error": "In our one test on a magnet of a 4d or 5d metal HSE06's gap was about 2 eV wider than the measured one, and in 44 magnetic insulators of 3d metals it missed by 0.7 eV on average."}, "notes": ["Coordinates of k are in the reciprocal axes of the conventional cell.", "The remaining notes are on the crystal's structure and ground state.", "Without a U, r²SCAN can turn an insulating oxide or halide with moments into a metal.", "r²SCAN can give a metal moments that are too large, or that the real one lacks, and can choose the wrong order."], "caution": "Some of these results are doubtful; see the notes after them.", "structure": {"cell": {"a": 5.393, "b": 5.438, "c": 9.384, "beta": 125.05}, "sites": [["Na", "4e", 0.2464, 0.0275, 0.7498], ["Ru", "2a", 0, 0, 0], ["Nb", "2d", 0.5, 0, 0.5], ["O", "4e", 0.1742, 0.2122, 0.4685], ["O", "4e", 0.2566, 0.7072, 0.4682], ["O", "4e", 0.3093, 0.0121, 0.2472]], "relaxed_in": "r²SCAN", "starting_structure": "a calculated one from the Open Quantum Materials Database"}, "values": {"band_gap_eV": 1.18, "gap_type": "indirect", "valence_top_at": "zone-boundary point k = (0.5, 0.5, 0)", "conduction_bottom_at": "Γ", "least_direct_gap_eV": 1.46, "least_direct_gap_at": "zone-boundary point k = (0, 0, 0.5)"}, "ground_state": {"method": "r²SCAN", "program": "dft", "energy_above_hull_meV_per_atom": 10, "band_gap_eV": 0.0, "magnetic_order": "antiferromagnetic"}, "notes_on_the_results": {"notes": ["HSE06 can hold up moments and open a false gap in a compound of a 4d or 5d metal that is really a metal, as many ruthenates and molybdates are.", "The structure was relaxed as a metal's, since r²SCAN leaves it no gap.", "The remaining notes are on the crystal's structure and ground state.", "The ground state leaves out spin–orbit coupling, which is strong on Ru, and can change or remove the moments, and with them the order and any gap."]}, "run_times": {"this_property": ["HSE06 single point (20 atoms, 64 k-points, spin-polarised): 84 s on 16 vCPUs (Intel Xeon)."]}}